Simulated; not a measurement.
{"formula": "Ba2GaBi4", "space_group": "I4/mmm", "property": "plasma frequency and Fermi velocity", "method": {"name": "r²SCAN+rVV10", "program": "The DFT code and BoltzTraP2 26.3.1", "known_error": "In our tests on 28 metals, its plasma frequencies missed the measured ones by 13% in the median and were mostly too high, most of all in the magnets Fe and FeSn, at 1.7 and 2.6 times the measured."}, "notes": ["BoltzTraP2 interpolated the bands from 10794 irreducible k-points. The sums over the Fermi surface are at 300 K, without spin–orbit coupling. The plasma frequency is Drude's, unscreened. All electrons are taken to have one mean free path λ, which isn't calculated. Correlations that make electrons heavier are left out."], "structure": {"cell": {"a": 6.786, "c": 10.764}, "sites": [["Ba", "4c", 0, 0.5, 0], ["Ga", "2a", 0, 0, 0], ["Bi", "8f", 0.25, 0.25, 0.25]], "relaxed_in": "r²SCAN+rVV10", "starting_structure": "a calculated one from the Alexandria database"}, "values": {"plasma_frequency_eV": 5.65, "rms_fermi_velocity_1e5_m_per_s": 11.0, "resistivity_times_mean_free_path_1e-16_ohm_m2": 17.7, "lowest_plasma_frequency_eV": 2.07, "highest_plasma_frequency_eV": 6.76, "resistivity_times_mean_free_path_along_best_axis_1e-16_ohm_m2": 12.7, "resistivity_times_mean_free_path_along_worst_axis_1e-16_ohm_m2": 83.9}, "ground_state": {"method": "r²SCAN+rVV10", "program": "dft", "energy_above_hull_meV_per_atom": 152, "magnetic_order": "none"}, "notes_on_the_results": {"notes": ["The plasma frequency is 6.76 eV in the ab plane and 2.07 along c, with a root mean square of 5.65. On their own k-mesh, these sums have 0.36 states per eV and atom at the Fermi level.", "The resistivity times λ is 12.7 × 10⁻¹⁶ Ω m² in the ab plane and 83.9 along c, with a harmonic mean of 17.7."]}, "run_times": {"this_property": ["r²SCAN+rVV10 single point with band energies (7 atoms, 200 k-points, bands at 40 k-points): 15 s on 4 vCPUs (Intel Xeon).", "r²SCAN+rVV10 single point with band energies, 17 runs (7 atoms, 200 k-points): from 7 s (bands at 84 k-points) to 77 s (bands at 2,158 k-points) on 16 vCPUs, summing to 10 min.", "BoltzTraP2, band interpolation and Boltzmann transport, 5 runs (7 atoms, 6 bands): from 9 s (219 irreducible k-points) to 23 s (1,470 irreducible k-points) on 4 vCPUs (AMD EPYC), summing to 75 s.", "BoltzTraP2, band interpolation and Boltzmann transport, 2 runs (7 atoms, 6 bands): 83 s (3,759 irreducible k-points) and 9.5 min (10,794 irreducible k-points) on 32 vCPUs (AMD EPYC).", "Together these used 8.6 vCPU-hours."]}}